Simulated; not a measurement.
{"formula": "RbNaSeO4", "space_group": "P6_3", "property": "spin–orbit splittings at the band edges", "method": {"name": "r²SCAN with spin–orbit coupling", "program": "dft", "known_error": "In our tests on 11 semiconductors with no atom heavier than tellurium, r²SCAN's split-off energies were typically 5% under the measured ones (in Carrier and Wei, arXiv:cond-mat/0403409), while its gaps are usually too narrow, and its spin splittings have had only one test against measurement (Sakano et al., arXiv:1205.3005)."}, "notes": ["The bands, and so the gap, were made self-consistent with spin–orbit coupling, with no atom moved.", "Coordinates of k are in the reciprocal axes of the conventional cell.", "The remaining notes are on the crystal's structure and ground state.", "The gap in r²SCAN is typically 20 to 30% too narrow, by our tests."], "values": {"r²SCAN_gap_without_the_coupling_eV": 4.55, "r²SCAN_gap_with_the_coupling_eV": 4.55, "valence_top_at": "near k = (0, 0, 0.42)", "conduction_bottom_at": "Γ", "valence_spin_splitting_meV": 10, "valence_spin_splitting_coefficient_α_eV_Å": 0.09, "conduction_spin_splitting_meV": 0, "conduction_spin_splitting_coefficient_α_eV_Å": "under 0.05"}, "structure": {"cell": {"a": 5.657, "c": 9.522}, "sites": [["Rb", "2a", 0, 0, 0], ["Na", "2b", "1/3", "2/3", 0.201], ["Se", "2b", "1/3", "2/3", 0.7982], ["O", "2b", "1/3", "2/3", 0.9708], ["O", "6c", 0.081, 0.709, 0.7429]], "relaxed_in": "r²SCAN", "starting_structure": "a calculated one, made by putting other elements into a structure from the Materials Project or the Crystallography Open Database and relaxing it with the learned potential PET-OMat"}, "ground_state": {"method": "r²SCAN", "program": "dft", "energy_above_hull_meV_per_atom": 27, "magnetic_order": "none"}, "notes_on_the_results": {"notes": ["Without the coupling, neither edge is a threefold level that lies clear of the other bands, so no split-off energy is given.", "Spins at the valence edge: the band's two branches lie 9.7 meV apart. The edge lies 0.055 Å⁻¹ from A, where time reversal makes them meet, and 1.6 meV higher than the band there. Near A they part by 2αk, with a linear coefficient α of 0.09 eV Å along [0 0 1] and next to nothing across it. The spins keep mostly to one axis, along [0 0 1]. Their component along it makes up 100% of their squared length, with each direction of k weighted by its splitting squared. Rashba's pattern makes up 0% of the spins' squared length, with the same weights.", "Spins at the conduction edge: the band's two branches lie within 1 meV of each other. Near Γ they have no splitting that is linear in k, or one with a coefficient under 0.05 eV Å."]}, "run_times": {"this_property": ["r²SCAN+SOC single point with band energies (14 atoms, 48 k-points, with a search for the band edges over many further k-points): 33 s on 16 vCPUs (Intel Xeon)."]}}